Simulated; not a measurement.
{"formula": "Tl2InPaF8", "space_group": "I-4m2", "property": "refractive index and optical absorption", "method": {"name": "r²SCAN by independent particles, moved to HSE06's gap, without excitons, local fields, phonons or spin–orbit coupling", "program": "dft", "known_error": "In our tests on 54 crystals with direct gaps over 1.2 eV, it missed the refractive index measured below the gap by 3% on average, while Abbe numbers were about a quarter too high, and absorption near the edge was often only half the measured."}, "notes": ["If p, d or f levels of Tl and Pa form a band edge, spin–orbit coupling mixes them, which can brighten a weak or forbidden transition, though not one that parity forbids. r²SCAN misplaces the f levels of Pa, so the transitions from or to them are unreliable.", "The onsets share the error of HSE06's gap. In our three tests on gaps that end in an empty f level, HSE06 without spin–orbit coupling lay 0 to 1.1 eV above the measured optical gap.", "In our tests on five halides of Tl or Pb, HSE06's gap with the coupling was 0.4 to 1.0 eV narrower than the measured one.", "Coordinates of k are in the reciprocal axes of the conventional cell.", "The remaining notes are on the crystal's structure and ground state.", "Few compounds of Pa have been made, so a missing competing phase is likelier than usual.", "Where empty 5f levels set the gap, that in r²SCAN can be far narrower than a hybrid functional's, and we haven't tested it against measurement.", "With spin–orbit coupling a gap in r²SCAN is usually too narrow, so it needn't be nearer the real one than the gap without."], "caution": "Some of these results are doubtful; see the notes after them.", "structure": {"cell": {"a": 6.161, "c": 12.138}, "sites": [["Tl", "2a", 0, 0, 0], ["Tl", "2c", 0, 0.5, 0.25], ["In", "2b", 0, 0, 0.5], ["Pa", "2d", 0, 0.5, 0.75], ["F", "16j", 0.2068, 0.2913, 0.6443]], "relaxed_in": "r²SCAN", "starting_structure": "a calculated one from the Alexandria database"}, "values": {"refractive_index_at_long_wavelengths": 1.8, "electronic_permittivity": 3.25, "refractive_index_at_589_nm": 1.86, "refractive_index_at_589_nm_by_polarisation": {"across c": 1.86, "along c": 1.87}, "birefringence_at_long_wavelengths": 0.008, "birefringence_at_589_nm": 0.014, "abbe_number": 17, "onset_of_direct_absorption_at_1_per_μm_eV": 3.62, "onset_above_band_gap_eV": 0.06, "onset_of_direct_absorption_at_10_per_μm_eV": 3.66, "direct_absorption_at_589_nm_per_μm": 0, "efficiency_of_an_ideal_solar_cell_0.5_μm_thick_by_direct_absorption_percent": 0.8}, "ground_state": {"method": "r²SCAN", "program": "dft", "energy_above_hull_meV_per_atom": 47, "magnetic_order": "none"}, "notes_on_the_results": {"notes": ["Every transition is moved up by 0.97 eV, which makes the least direct gap 3.62 eV, as in HSE06. The band gap in HSE06 is 3.56 eV, and without phonons nothing is absorbed between the two.", "The transition across r²SCAN's least direct gap, at the zone-boundary point k = (0.5, 0.5, 0), is weak: its Kane energy 2|p|²/m is 0.20 eV, as a mean over polarisations (0.16 across c and 0.27 along c). That is summed over the 3 transitions within about 0.03 eV of the lowest. The first transition at that point whose mean Kane energy is 1 eV or more lies 1.21 eV higher. But absorption is strong just above that gap, so the transition across the least direct gap doesn't describe the edge.", "Up to 11 eV, the mean ε₂, smoothed by 0.1 eV, has 6 peaks, of which the lowest in energy and the most prominent are 3.0 at 3.8 eV, 2.3 at 4.9 eV, 2.6 at 5.5 eV and 4.0 at 6.6 eV.", "Spin–orbit coupling, which is left out, narrows the least direct gap by 0.22 eV, and may move the onsets by as much."]}, "run_times": {"this_property": ["HSE06 single point with band energies (12 atoms, 75 k-points, bands at 4 k-points): 93 s on 16 vCPUs (Intel Xeon).", "r²SCAN single point with independent-particle optics (12 atoms, 75 k-points, 112 bands, k·p interpolation between the k-points): 24 s on 4 vCPUs (AMD EPYC).", "r²SCAN single point with independent-particle optics (12 atoms, 75 k-points, 1 k-point for the optics, 34 empty bands): 10 s on 4 vCPUs (AMD EPYC).", "Together these used 27 vCPU-minutes."]}}